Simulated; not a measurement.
{"property": "formation energy and charge levels of a defect in a 2D semiconductor or insulator", "host": "monolayer WS₂ (2H)", "formula": "WS2", "defect": "Na on a site of W", "symbol": "Na_W", "series": ["Atoms on a site of W, in monolayer WS₂, with what is put in changing", "Monolayers with Na on the site of a cation, with the host changing"], "method": "Plane-wave PAW DFT in our DFT code, on a free-standing monolayer that repeats only in its plane, with no symmetry and no vibrations. r²SCAN+rVV10 made 60 rough relaxations in a cell of 48 sites at one k-point, from different sites, remade bonds, random moves and net spins, and from the lowest neutral shapes among 120 relaxations in the learned potential PET-MAD and in another. r²SCAN+rVV10 relaxed the lowest few at each charge in the main cell of 108 sites at Γ, and HSE06, which has no dispersion here, relaxed the lowest few of those, and each charge's shape at the next. r²SCAN+rVV10 also tried HSE06's lowest. rev-vdW-DF2 relaxed only r²SCAN+rVV10's lowest, or failing that HSE06's. Each of these three functionals has its own lattice, which is held. Forces were brought under 0.025 eV/Å. The charges from −2 to +2 were tried. The screened hybrid is a single point on HSE06's structure. It is r²SCAN with a share of exact exchange that follows the sheet's calculated screening, from 7% at short range to 100% at long range. Spin–orbit coupling is only in the values that name it, which are single points with any moment along the normal. Each listed charge's lowest state in the main cell was tested by our DFT code's search for lower electronic states. A charged cell is corrected to a lone defect by our own form of the dielectric-slab correction (after Komsa and others, Phys. Rev. X 4, 031044), with r²SCAN+rVV10's static polarisabilities and the far atoms' potentials. The large cell has 243 sites.", "lab_check_and_known_error": "This kind missed its lab check for levels, sites and ionisation energies, and passed it for the type of doping. The levels were measured by tunnelling in Mo and W dichalcogenides on substrates, while these sheets are free, and are themselves uncertain by 0.1 to 0.35 eV. With spin–orbit shifts added, HSE06's one-electron levels missed 21 measured depths by 0.30 eV on average (14% of the gap, against a mark of 10%), mostly by being shallower, and ordered 87% of clearly different pairs rightly. Its charge transition levels missed 12 by 0.29 eV (15%), the screened hybrid's by 0.27 (14%), and both ordered only 55% rightly. HSE06 had the measured type of doping in 24 of 26 cases, and the site, shape or spin in 10 of 14, some of them measured on thicker crystals, and two hosts' ionisation energies missed by 3% on average. Before doubtful measurements were set aside those were 25 of 29, 10 of 15 and, for three hosts, 6%. No formation energy was checked against a measurement. In r²SCAN+rVV10, and mostly in Mo and W dichalcogenides, a cell about twice as large moved formation energies and levels by 0.02 eV on average (under 1% of the mean energy or gap), though a shallow carrier's can move by 0.2. In that functional VASP repeated 49 formation energies to 0.02 eV on average (0.7% of their mean size), and 99 levels to under 0.01 eV (0.3% of the gap). In 59 cases from across this kind, a search with three times the starts found an HSE06 state that was over 0.1 eV lower (4% of a typical gap) at 10 of 195 charges, by up to 0.85 eV, though at none in a Mo or W dichalcogenide.", "definitions": "A defect counts as named while its guests stay near their sites and no other atom leaves its own by most of a bond. Other defects of the same atoms, such as swaps, weren't searched in full. Charge transition levels are thermodynamic, between the lowest shapes and spins found at each charge, and include the weakly screened energy of charging a sheet in vacuum. Of the band gaps, only the screened hybrid's and G₀W₀'s have that energy too, so a level just beyond another method's edge (a negative depth) can be inside a free sheet's gap. The screened hybrid's depths can be a few tenths of an eV too large, as its gap is mostly wider than G₀W₀'s and lacks spin–orbit coupling. A substrate or a dielectric would narrow the gap, and make donors and acceptors shallower. A carrier spreads over the cell if its mean weight on the outer half of the atoms is over 60% of that on all. A charge that is only such a carrier isn't counted, and a method that doesn't hold a charge has no value for its levels. A defect that is positive at mid-gap acts as a donor, and one that is negative as an acceptor, while a neutral one may still be a deep trap. There two charges are given where a level lies within 0.1 eV, and a neutral defect's spread carrier counts as given up. The screening length is 2π times the in-plane polarisability. One-electron levels are Kohn–Sham eigenvalues above that method's valence band, aligned by the far atoms with no charge correction. They're among the ten bands on either side of the last filled one, less those that spread over the cell. Without spin or spin–orbit coupling each holds two electrons. HSE06's solid reservoirs have r²SCAN+rVV10's cells, which are scaled to its own minimum unless they hold layers, chains or molecules. In a limit that is rich in one of the host's elements, the monolayer sets the other's, and no further compound is considered. A method in which the monolayer is unstable against its elements has no such limits. Heights count from the bent sheet, and nearest atoms are in Å from the defect's middle, with z along the normal. Moments are Hirshfeld's. A small v is a vacancy.", "notes": ["Na_W(-1) has another spin within 0.05 eV in HSE06, so its spin is undecided.", "At the charge +2, r²SCAN+rVV10 didn't hold a further hole at the defect.", "In HSE06 the charge -2 is stable over less than 0.15 eV, which is within the method's error."], "host_values": {"lattice_constants_Å": {"HSE06": [3.159], "r²SCAN+rVV10": [3.17], "rev-vdW-DF2": [3.173]}, "bonds_in_HSE06_Å": {"W–S": [2.4]}, "band_gap_eV": {"HSE06": 2.36, "screened hybrid": 2.93, "r²SCAN+rVV10": 1.97, "rev-vdW-DF2": 1.86, "r²SCAN+rVV10 with spin–orbit coupling": 1.71, "G₀W₀ from r²SCAN, on HSE06's structure": 2.7}, "valence_band_from_the_vacuum_eV": {"HSE06": -6.11, "screened hybrid": -6.43, "r²SCAN+rVV10": -5.95, "rev-vdW-DF2": -5.93, "r²SCAN+rVV10 with spin–orbit coupling": -5.72}, "static_screening_length_in_r²SCAN+rVV10_Å": 37.7, "formation_energy_eV_per_formula_unit": {"HSE06": -2.74, "r²SCAN+rVV10": -2.55, "rev-vdW-DF2": -2.49}}, "formation_energy_when_neutral_eV": {"from bcc Na and bcc W": {"HSE06": 5.82, "r²SCAN+rVV10": 5.03, "rev-vdW-DF2": 5.05, "r²SCAN+rVV10 in the large cell": 5.06}, "on the two limits": "They are lower bounds, since a guest's own compounds with the host's elements may form first, which can raise them by several eV.", "W-rich, with Na from bcc Na": {"HSE06": 5.82, "r²SCAN+rVV10": 5.03, "rev-vdW-DF2": 5.05}, "S-rich, with Na from bcc Na": {"HSE06": 3.08, "r²SCAN+rVV10": 2.48, "rev-vdW-DF2": 2.56}}, "charge_with_the_Fermi_level_at_mid_gap": {"HSE06": "0 or -1", "screened hybrid": "0 or -1", "r²SCAN+rVV10": "0 or -1", "rev-vdW-DF2": "0 or -1"}, "charges_stable_within_the_gap": {"HSE06": [1, 0, -1, -2], "screened hybrid": [1, 0, -1, -2]}, "charge_transition_levels": [{"transition": "(+1/0)", "from_the_vacuum_eV": {"HSE06": -5.88, "screened hybrid": -5.9, "r²SCAN+rVV10": -5.87, "rev-vdW-DF2": -5.89, "r²SCAN+rVV10 with spin–orbit coupling": -5.88, "r²SCAN+rVV10 in the large cell": -5.9}, "above_the_valence_band_eV": {"HSE06": 0.23, "screened hybrid": 0.53, "r²SCAN+rVV10": 0.08, "rev-vdW-DF2": 0.04, "r²SCAN+rVV10 with spin–orbit coupling": -0.15, "r²SCAN+rVV10 in the large cell": 0.05}, "below_the_conduction_band_eV": {"HSE06": 2.13, "screened hybrid": 2.4, "r²SCAN+rVV10": 1.89, "rev-vdW-DF2": 1.82, "r²SCAN+rVV10 with spin–orbit coupling": 1.86, "r²SCAN+rVV10 in the large cell": 1.92}}, {"transition": "(0/-1)", "from_the_vacuum_eV": {"HSE06": -4.94, "screened hybrid": -4.96, "r²SCAN+rVV10": -4.95, "rev-vdW-DF2": -4.97, "r²SCAN+rVV10 with spin–orbit coupling": -4.9, "r²SCAN+rVV10 in the large cell": -5.0}, "above_the_valence_band_eV": {"HSE06": 1.17, "screened hybrid": 1.47, "r²SCAN+rVV10": 1.0, "rev-vdW-DF2": 0.96, "r²SCAN+rVV10 with spin–orbit coupling": 0.83, "r²SCAN+rVV10 in the large cell": 0.95}, "below_the_conduction_band_eV": {"HSE06": 1.19, "screened hybrid": 1.46, "r²SCAN+rVV10": 0.98, "rev-vdW-DF2": 0.91, "r²SCAN+rVV10 with spin–orbit coupling": 0.88, "r²SCAN+rVV10 in the large cell": 1.02}}, {"transition": "(-1/-2)", "from_the_vacuum_eV": {"HSE06": -3.81, "screened hybrid": -3.84, "r²SCAN+rVV10": -3.85, "rev-vdW-DF2": -3.94, "r²SCAN+rVV10 with spin–orbit coupling": -3.86, "r²SCAN+rVV10 in the large cell": -3.89}, "above_the_valence_band_eV": {"HSE06": 2.3, "screened hybrid": 2.59, "r²SCAN+rVV10": 2.1, "rev-vdW-DF2": 1.99, "r²SCAN+rVV10 with spin–orbit coupling": 1.86, "r²SCAN+rVV10 in the large cell": 2.06}, "below_the_conduction_band_eV": {"HSE06": 0.06, "screened hybrid": 0.34, "r²SCAN+rVV10": -0.13, "rev-vdW-DF2": -0.13, "r²SCAN+rVV10 with spin–orbit coupling": -0.15, "r²SCAN+rVV10 in the large cell": -0.09}}], "agreement_of_the_methods": "HSE06, r²SCAN+rVV10 and rev-vdW-DF2 agree on the sign of the formation energy from the elements, and span 0.79 eV, or 14% of the largest. HSE06, screened hybrid, r²SCAN+rVV10 and rev-vdW-DF2 agree on its charge at mid-gap, though a level lies close to there. From the vacuum, the 4 functionals' (+1/0) levels span 0.03 eV, or 1% of HSE06's gap. From the vacuum, the 4 functionals' (0/-1) levels span 0.03 eV, or 1% of HSE06's gap. From the vacuum, the 4 functionals' (-1/-2) levels span 0.13 eV, or 6% of HSE06's gap.", "states": [{"charge": 1, "method": "HSE06", "net_spin_μB": 0, "structure": "One Na lies on a site of W, with 6 S at 2.60 Å and 6 W at 3.26 Å.", "Bader_charges_e": ["Na +0.81"], "one_electron_levels_in_the_gap_eV": {"HSE06": ["0.83 (×2): empty, 61% on W, 36% on S", "1.48: empty, 54% on W, 43% on S", "2.29: empty, 76% on W, 24% on S"], "r²SCAN+rVV10 with spin–orbit coupling": ["0.21 (×2): empty", "0.42 (×2): empty", "0.84 (×2): empty", "1.62 (×2): empty"]}, "charge_correction_eV": 0.72, "nearest_atoms": ["Na 0.00 0.00 0.00", "S -1.78 -1.03 1.59", "S 0.00 2.05 1.59", "S -1.78 -1.03 -1.59", "S 0.00 2.05 -1.59", "S 1.78 -1.03 1.59", "S 1.78 -1.03 -1.59", "W 3.26 -0.09 0.00", "W 1.55 2.87 0.00", "W 1.70 -2.78 0.00", "W -3.26 -0.09 0.00", "W -1.71 -2.78 0.00", "W -1.56 2.87 0.00"]}, {"charge": 0, "method": "HSE06", "net_spin_μB": 1, "structure": "One Na lies on a site of W, with 6 S at 2.58 (×4) and 2.60 (×2) Å and 6 W at 3.25 (×4) and 3.26 (×2) Å.", "largest_moments_μB": ["W 0.27", "W 0.26", "W 0.12", "W 0.11"], "Bader_charges_e": ["Na +0.81"], "one_electron_levels_in_the_gap_eV": {"HSE06": ["0.40: up, filled, 62% on W, 36% on S", "0.98: up, empty, 59% on W, 38% on S", "1.47: up, empty, 53% on W, 44% on S", "1.05: down, empty, 60% on W, 37% on S", "1.15: down, empty, 62% on W, 36% on S", "1.75: down, empty, 56% on W, 42% on S"], "r²SCAN+rVV10 with spin–orbit coupling": ["0.18: filled", "0.48 (×2): empty", "0.65: empty", "0.88: empty", "1.08: empty"]}, "nearest_atoms": ["Na 0.00 0.00 -0.01", "S 0.01 2.03 1.58", "S 1.76 -1.01 1.58", "S 0.01 2.04 -1.59", "S 1.77 -1.01 -1.59", "S -1.79 -1.03 -1.60", "S -1.78 -1.03 1.59", "W -1.52 2.86 0.00", "W 1.72 -2.75 0.00", "W 1.60 2.83 0.00", "W 3.25 -0.03 0.00", "W -1.71 -2.78 0.00", "W -3.26 -0.08 0.00"]}, {"charge": -1, "method": "HSE06", "net_spin_μB": 2, "structure": "One Na lies on a site of W, with 6 S at 2.59 Å and 6 W at 3.25 Å.", "largest_moments_μB": ["W 0.25", "W 0.25", "W 0.25", "W 0.25", "W 0.24", "W 0.24"], "Bader_charges_e": ["Na +0.81"], "one_electron_levels_in_the_gap_eV": {"HSE06": ["0.62 (×2): up, filled, 59% on W, 38% on S", "1.45: up, empty, 52% on W, 45% on S", "2.30: up, empty, 74% on W, 25% on S", "1.41 (×2): down, empty, 61% on W, 36% on S", "2.00: down, empty, 58% on W, 40% on S"], "r²SCAN+rVV10 with spin–orbit coupling": ["0.29: filled", "0.49: filled", "0.72: empty", "0.88: empty", "0.94: empty", "1.31: empty"]}, "charge_correction_eV": 0.82, "nearest_atoms": ["Na 0.00 0.00 0.00", "S -1.77 -1.02 1.58", "S 0.00 2.04 1.58", "S 0.00 2.04 -1.58", "S 1.77 -1.02 1.58", "S -1.77 -1.02 -1.58", "S 1.77 -1.02 -1.59", "W -1.56 2.85 0.00", "W 1.69 -2.77 0.00", "W 3.25 -0.07 0.00", "W 1.56 2.85 0.00", "W -3.25 -0.08 0.00", "W -1.69 -2.78 0.00"], "next_states_found": [{"higher_by_eV": {"HSE06": 0.04}, "net_spin_μB": 0, "structure": "One Na lies on a site of W, with 6 S at 2.57 (×2) and 2.59 (×4) Å and 6 W at 3.25 Å. Its moments are opposed (a broken-symmetry state), so this isn't a true gap between multiplets."}]}, {"charge": -2, "method": "HSE06", "net_spin_μB": 1, "structure": "One Na lies on a site of W, with 6 S at 2.57 (×4) and 2.59 (×2) Å and 6 W at 3.24 (×4) and 3.25 (×2) Å.", "largest_moments_μB": ["W 0.29", "W 0.29", "W 0.23", "W 0.23", "W -0.16", "W -0.16"], "Bader_charges_e": ["Na +0.81"], "one_electron_levels_in_the_gap_eV": {"HSE06": ["0.01: up, filled, 90% on S, 7% on W", "0.82: up, filled, 57% on W, 41% on S", "0.96: up, filled, 59% on W, 38% on S", "1.78: up, empty, 55% on W, 42% on S", "0.03 (×2): down, filled, 90% on S, 7% on W", "0.89: down, filled, 58% on W, 39% on S", "1.63: down, empty, 60% on W, 38% on S", "2.05: down, empty, 58% on W, 40% on S"], "r²SCAN+rVV10 with spin–orbit coupling": ["0.56: filled", "0.68: filled", "0.74: filled", "1.02: empty", "1.20: empty", "1.38: empty"]}, "charge_correction_eV": 3.22, "nearest_atoms": ["Na 0.00 0.00 0.00", "S 0.02 2.03 1.58", "S 0.02 2.03 -1.58", "S 1.77 -1.00 1.58", "S 1.77 -1.00 -1.58", "S -1.76 -1.02 -1.59", "S -1.76 -1.02 1.59", "W 3.25 -0.02 0.00", "W 1.61 2.83 0.00", "W -3.23 -0.06 0.00", "W -1.67 -2.77 0.00", "W -1.52 2.86 0.00", "W 1.72 -2.75 0.00"], "next_states_found": [{"higher_by_eV": {"HSE06": 0.18}, "net_spin_μB": 3, "structure": "One Na lies on a site of W, with 6 S at 2.57 Å and 6 W at 3.24 Å."}]}], "lowest_neutral_shapes_of_the_search": [{"method": "r²SCAN+rVV10, roughly, in the small cell", "above_the_lowest_eV": 0.0, "net_spin_μB": 1, "structure": "One Na lies on a site of W, with 6 S at 2.56 (×4) and 2.58 (×2) Å and 6 W at 3.23 Å."}, {"method": "r²SCAN+rVV10, roughly, in the small cell", "above_the_lowest_eV": 2.16, "net_spin_μB": 1, "structure": "One Na lies 0.47 Å sideways from a site of W, with 6 S at 2.45 (×2) and 2.48 (×4) Å and 6 W at 2.87 (×2), 3.29 (×2) and 3.80 (×2) Å. Of the host's atoms, these have drawn together: S–S from 3.13 to 2.15 Å."}], "run_times": ["r²SCAN+rVV10 single point in our DFT code (48 atoms): 13 s on 4 vCPUs (AMD EPYC).", "r²SCAN+rVV10 rough relaxations of the search, up to eight in turn, in our DFT code, 17 runs (48 atoms): 32 to 2,912 s each on 4 vCPUs (AMD EPYC, Intel Xeon).", "relaxations with a learned potential, and not DFT (48 atoms): 11 s on one shared H100.", "relaxations with the learned potential PET-MAD, and not DFT (48 atoms): 108 s on 16 vCPUs (AMD EPYC).", "r²SCAN+rVV10 single point in our DFT code, 6 runs (108 atoms): 21 to 158 s each on 16 vCPUs (AMD EPYC, Intel Xeon).", "r²SCAN+rVV10 relaxation in our DFT code, 8 runs (108 atoms): 46 to 228 s each on 16 vCPUs (AMD EPYC, Intel Xeon).", "HSE06 single point in our DFT code (108 atoms): 15 s on one H200.", "HSE06 relaxation in our DFT code, 8 runs (108 atoms): 15 to 26 s each on one H100.", "HSE06 search for a lower electronic state in our DFT code, 4 runs (108 atoms): 32 to 35 s each on one H100.", "r²SCAN+rVV10 search for a lower electronic state in our DFT code, 5 runs (108 atoms): 158 to 521 s each on 16 vCPUs (AMD EPYC, Intel Xeon).", "screened hybrid single point in our DFT code (108 atoms): 20 s on one H200.", "screened hybrid single point with a search for a lower electronic state in our DFT code, 4 runs (108 atoms): 40 to 102 s each on one H100.", "rev-vdW-DF2 single point in our DFT code (108 atoms): 19 s on 16 vCPUs (AMD EPYC).", "rev-vdW-DF2 relaxation with a search for a lower electronic state in our DFT code, 4 runs (108 atoms): 118 to 402 s each on 16 vCPUs (AMD EPYC, Intel Xeon).", "r²SCAN+rVV10 spin–orbit single point in our DFT code (108 atoms): 9 s on one H200.", "r²SCAN+rVV10 spin–orbit single point with a search for a lower electronic state in our DFT code, 4 runs (108 atoms): 17 to 157 s each on one H100.", "r²SCAN+rVV10 single point in our DFT code (243 atoms): 12 s on one H100.", "r²SCAN+rVV10 relaxation in our DFT code, 4 runs (243 atoms): 13 to 28 s each on one H100."]}